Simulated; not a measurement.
{"formula": "VFe5", "space_group": "P4/mmm", "property": "vacancy", "of": {"defect": "V vacancy", "ends_as": "Fe on V's site beside a vacancy of Fe", "charge": 0}, "method": {"name": "r²SCAN supercell, relaxed in a fixed cell", "program": "dft", "known_error": "In 25 pure metals the vacancy's energy was 0.3 eV from the measured one on average and up to 1.1 eV off; no alloy or metallic compound was checked, and of magnetic compounds only two oxides, whose O vacancies were 0.3 and 0.9 eV too high."}, "notes": ["It is in a ferrimagnetic supercell of 72 atoms that repeats every 10.3 Å.", "In the compound the chemical potential of V is at most its element's, and wherever it is lower, the vacancy costs less by as much.", "The remaining notes are on the crystal's structure and ground state.", "r²SCAN puts the magnetic metals Cr, Fe and Co too low in energy beside many of their compounds, so one that has been made can seem unstable, most of all where that element is among its competing phases.", "r²SCAN can give a metal moments that are too large, or that the real one lacks, and can choose the wrong order."], "structure": {"cell": {"a": 2.906, "c": 8.483}, "sites": [["V", "1a", 0, 0, 0], ["Fe", "1d", 0.5, 0.5, 0.5], ["Fe", "2g", 0, 0, 0.3352], ["Fe", "2h", 0.5, 0.5, 0.1691]], "relaxed_in": "r²SCAN", "starting_structure": "a calculated one from the Alexandria database"}, "values": {"formation_energy_with_its_atom_put_in_its_element_eV": 2.5, "the_same_with_no_atom_moved_eV": 3.25, "element_as": "bcc V (space group Im-3m)", "change_of_net_moment_muB": 2.0}, "ground_state": {"method": "r²SCAN", "program": "dft", "energy_above_hull_meV_per_atom": 25, "magnetic_order": "ferrimagnetic"}, "notes_on_the_results": {"notes": ["Relaxing moves the nearest atoms: 10 Fe by between 2.45 Å inwards and 0.01 Å outwards; 4 V by 0.05 Å inwards on average. One Fe atom moves into the empty site and leaves its own, so the defect is an antisite beside a vacancy of Fe. The distances that shorten by 0.4 Å or more, to under 3.6 Å, are 3 Fe–Fe from 4.09 to 2.50 Å, 2 Fe–Fe from 2.91 to 2.50 Å, 1 Fe–Fe from 5.01 to 2.56 Å, 2 Fe–V from 4.81 to 2.91 Å and 1 Fe–Fe from 4.75 to 2.87 Å.", "A learned potential (PET-OMat) gave DFT its first guess. It also pushed the atoms around this vacancy to look for other minima, and the lowest that it reached in that way led DFT to the form that counts. Such a search can miss a still lower one. Also relaxed: the same site from its first guess, 0.45 eV higher (its largest move is Fe's 0.10 Å). That comparison is only on the relaxation's coarser k-points."]}, "run_times": {"this_property": ["The learned potential PET-OMat, relaxations of a supercell with a vacancy (71 atoms, 1 defect position): 32 s on 16 vCPUs (Intel Xeon).", "r²SCAN relaxation in a fixed cell, 3 runs (24 k-points, spin-polarised): from 2.0 min (71 atoms, 5 steps) to 5.0 min (71 atoms, 4 steps) on 16 vCPUs (AMD EPYC), summing to 11 min.", "r²SCAN single point, 2 runs (spin-polarised): 80 s (6 atoms, 2,304 k-points) and 2.8 min (71 atoms, 24 k-points) on 16 vCPUs (AMD EPYC).", "r²SCAN single point (6 atoms, 288 k-points, spin-polarised): 11 s on 4 vCPUs (AMD EPYC).", "r²SCAN single point (71 atoms, 192 k-points, spin-polarised): 18 min on 32 vCPUs (Intel Xeon).", "Together these used 14 vCPU-hours.", "Its runs, timed or not, include those on the perfect crystal, but not any shared ones behind its element's energy."]}}